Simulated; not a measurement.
{"formula": "CsRbMgSn", "space_group": "Amm2", "property": "Bader charges", "method": {"name": "r²SCAN, with Bader's analysis of the density", "program": "our DFT code", "known_error": "In our tests on over 100 crystals, our DFT code's and VASP's mean charges of an element differed by 0.01 e in the median, and by about 0.3 e at most, in perchlorates, where our DFT code's match a calculation with all the electrons."}, "notes": ["A Bader charge is not an oxidation state: in a salt it's usually smaller, and in an alloy it also counts how the atoms share the space.", "Our own script averages the atoms' charges, and gives any maximum of the density on a bond between two like atoms of a non-metal or metalloid to those atoms.", "The values leave out spin–orbit coupling."], "caution": "The crystal's structure or ground state is in some doubt; see the notes after the results.", "structure": {"cell": {"a": 6.806, "b": 11.872, "c": 9.083}, "sites": [["Cs", "4d", 0, 0.168, 0], ["Rb", "4e", 0.5, 0.1688, 0.2728], ["Mg", "4c", 0.2495, 0, 0.631], ["Sn", "2a", 0, 0, 0.3883], ["Sn", "2b", 0.5, 0, 0.8739]], "relaxed_in": "r²SCAN", "starting_structure": "a calculated one from the Open Quantum Materials Database"}, "values": {"mean_charges_e": {"Cs": 0.64, "Rb": 0.71, "Mg": 1.05, "Sn": -2.41}, "mean_basin_volumes_Å3": {"Cs": 45.7, "Rb": 36.1, "Mg": 21.0, "Sn": 80.6}}, "ground_state": {"method": "r²SCAN", "program": "our DFT code", "energy_above_hull_meV_per_atom": 6, "magnetic_order": "none"}, "notes_on_the_results": {"notes": ["The remaining notes are on the crystal's structure and ground state.", "In r²SCAN, a gap as narrow as this crystal's is often half the real one, or less."]}, "run_times": {"this_property": ["Our DFT code, r²SCAN single point with Bader charges (8 atoms, 96 k-points): 30 s on 4 vCPUs (Intel Xeon)."]}}